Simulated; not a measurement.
{"formula": "Li6CoV(CO3)2(PO4)2", "space_group": "Pm", "property": "magnetic ordering temperature, exchange couplings and magnons", "method": {"name": "r²SCAN+U (U = 2.3 eV on Co and 1 eV on V) fit to collinear orders' energies, with a classical Monte Carlo", "program": "The DFT code and UppASD 6.0.2", "known_error": "On oxides and fluorides with a U it was mostly too low, and came within a quarter of the measured ordering temperature for 7 of 9 in our first test but only 1 of 11 in a second, where it gave 0.1 to 2 times the measured one, and it was far too high for a ferromagnetic iodide."}, "notes": ["These values belong to the calculated collinear order, which may well not be the real one, and another order would have others.", "The couplings are from the energies of collinear orders, with the relaxed crystal held. 16 runs were made, in cells of up to 52 atoms. The k-meshes have 18 to 36 points.", "The model leaves out anisotropy, which can hold a collinear order against a small gain.", "The Curie–Weiss temperature is much rougher than an ordering temperature, and can have the wrong sign where couplings compete.", "A coupling's neighbours are the number of such pairs that an atom of its first site has, on average.", "With the same couplings, quantum spins S would have mean-field and Curie–Weiss temperatures (S + 1)/S times as large as these classical ones.", "With a U the couplings and magnons may still be too strong. Classical spins order too low, which can hide that in the temperature.", "The remaining notes are on the crystal's structure and ground state.", "In our tests on oxides, the gap in r²SCAN with a U missed measured ones by 0.5 eV on average, and was about as often too wide as too narrow.", "r²SCAN+U can choose the wrong magnetic order, or give one to a crystal that really has none."], "caution": "Some of these results are doubtful; see the notes after them.", "structure": {"cell": {"a": 4.912, "b": 6.44, "c": 8.409, "beta": 96.38}, "sites": [["Li", "1a", 0, 0, 0], ["Li", "1b", 0.3994, 0.5, 0.2077], ["Li", "2c", 0.4682, 0.2296, 0.8288], ["Li", "2c", 0.9334, 0.2671, 0.3798], ["Co", "1a", 0.4135, 0, 0.4349], ["V", "1b", 0.99, 0.5, 0.778], ["C", "1a", 0.5285, 0, 0.1449], ["C", "1b", 0.8674, 0.5, 0.067], ["P", "1a", 0.9338, 0, 0.6949], ["P", "1b", 0.468, 0.5, 0.5131], ["O", "1a", 0.038, 0, 0.5308], ["O", "1a", 0.2775, 0, 0.1722], ["O", "1a", 0.5994, 0, 0.0025], ["O", "1a", 0.6159, 0, 0.6714], ["O", "1a", 0.7118, 0, 0.2685], ["O", "1b", 0.118, 0.5, 0.0367], ["O", "1b", 0.3661, 0.5, 0.6778], ["O", "1b", 0.6817, 0.5, 0.945], ["O", "1b", 0.7852, 0.5, 0.535], ["O", "1b", 0.8022, 0.5, 0.2102], ["O", "2c", 0.0406, 0.1842, 0.8011], ["O", "2c", 0.3608, 0.3132, 0.4083]], "relaxed_in": "r²SCAN+U (U = 2.3 eV on Co and 1 eV on V)", "starting_structure": "a calculated one from the Materials Project"}, "values": {"neel_temperature_K": 3.8, "mean_field_temperature_K": 15, "curie_weiss_temperature_K": -15, "model_keeps_the_order": false, "magnon_bandwidth_meV": null, "mean_spins_with_what_they_induce_μB": {"Co": 3.0, "V": 3.0}, "chief_couplings": [{"pair": "Co–Co", "distance_Å": 4.91, "neighbours": 2, "spins": "opposed", "J_meV": 0.01}, {"pair": "Co–Co", "distance_Å": 6.44, "neighbours": 2, "spins": "opposed", "J_meV": -1.37}, {"pair": "V–V", "distance_Å": 4.91, "neighbours": 2, "spins": "opposed", "J_meV": -1.44}, {"pair": "V–V", "distance_Å": 6.44, "neighbours": 2, "spins": "opposed", "J_meV": -0.5}, {"pair": "Co–V", "distance_Å": 4.94, "neighbours": 2, "spins": "half opposed", "J_meV": 0.06}, {"pair": "Co–V", "distance_Å": 4.99, "neighbours": 2, "spins": "half opposed", "J_meV": -0.39}, {"pair": "Co–V", "distance_Å": 6.53, "neighbours": 2, "spins": "half opposed", "J_meV": -0.01}]}, "ground_state": {"method": "r²SCAN+U", "program": "dft", "energy_above_hull_meV_per_atom": 72, "magnetic_order": "antiferromagnetic"}, "notes_on_the_results": {"notes": ["They are fitted to E = −Σ J e·e over pairs of unit vectors, so a positive J favours parallel spins. There are 7 couplings, out to 6.5 Å, which take in those of longer bonds. The fit misses the energies by 0.00 meV per spin, where those energies span 3.6 meV per spin.", "All of one atom's couplings add up to: Co +2.72, V +3.89 meV. In such a sum each counts as positive where it favours this order. In the model, parallel spins lie 3.6 meV per spin above this order, with the structure held.", "Cooled in UppASD, the model ends in a spiral or canted state, 0.01 meV per spin below this order. That gain is 0.7% of the cooled state's energy. In that state the Co–V pairs at 4.99 Å that are opposed in this order have a mean cosine of 0.00, and the Co–V pairs at 4.99 Å that are parallel in this order have a mean cosine of 0.00.", "In a classical Monte Carlo (UppASD) the cooled state orders at 3.8 K, against 15 K in mean field. That state isn't the collinear order that was calculated, but is nearly level with it and has no net moment either, so its temperatures are taken for the crystal's. In one direction its order has next to no stiffness, since its layers or chains are hardly coupled or since couplings cancel, and a lone layer or chain of such spins never quite orders. So the Monte Carlo's figure is only an estimate: the temperature at which the order spreads across the finite sample that was simulated, or across one of its layers. Whether and where the real crystal orders would depend on its anisotropy and on quantum fluctuations, which are left out."]}, "run_times": {"this_property": ["r²SCAN+U single point, 14 runs (52 atoms, spin-polarised): from 20 s (18 k-points) to 45 s (24 k-points) on 16 vCPUs (Intel Xeon), summing to 6.8 min.", "r²SCAN+U single point, 2 runs (26 atoms, 36 k-points, spin-polarised): 55 s each on 4 vCPUs (Intel Xeon).", "UppASD, classical Heisenberg Monte Carlo temperature scan with the model's ground state (4 spins and 20 couplings per cell, supercells of some thousands of spins): 70 s on 16 vCPUs (Intel Xeon).", "Together these used 2.2 vCPU-hours."]}}